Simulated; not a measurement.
{"formula": "ScInS2", "space_group": "R-3m", "property": "point defect", "of": {"defect": "interstitial S"}, "method": {"name": "HSE06 supercell at one k-point, with the atoms held where r²SCAN left them after a search in PBEsol, and corrected for its size", "program": "VASP 6.6.1, with our DFT code for the band gap and the permittivities, and pydefect 0.10.1 for the correction"}, "notes": ["Charges from 0 to −2 were calculated, in a supercell of 48 atoms whose images lie 10.8 Å apart. There, at one mean-value k-point, away from Γ, VASP relaxed nine defect structures with PBEsol, and then, with r²SCAN, the best at each charge that the defect held. A relaxation stops, often at its first step in the second functional, once it is predicted to gain under 4 meV more in the first or 8 meV in the second, and that gain is counted. One that runs out of steps may have up to 50 meV left. The size correction (after Kumagai and Oba) uses a static permittivity of 44 to 119 by axis.", "Only its likeliest places were calculated, so a lower one may have been missed. Only the nearest neighbours are listed, so longer bonds may be left out."], "caution": "The crystal's structure or ground state is in some doubt; see the notes after the results.", "values": {"host_band_gap_eV": 0.83, "stable_charges": [0, -2], "further_charges_may_be_stable": true, "transition_levels": [{"charges": "0/-2", "above_valence_band_eV": 0.51, "below_conduction_band_eV": 0.33}]}, "structure": {"cell": {"a": 3.753, "c": 22.289}, "sites": [["Sc", "3a", 0, 0, 0], ["In", "3b", 0, 0, 0.5], ["S", "6c", 0, 0, 0.2691]], "relaxed_in": "r²SCAN", "starting_structure": "a calculated one from the Alexandria database"}, "ground_state": {"method": "r²SCAN", "program": "our DFT code", "energy_above_hull_meV_per_atom": 49, "magnetic_order": "none"}, "notes_on_the_results": {"notes": ["VASP then ran HSE06 on three of the defect's structures and on the perfect cell, with the atoms held. Those are the states that were stable in r²SCAN or might become so, and the hybrid hasn't tested any other charge. The valence-band top is the perfect cell's highest level, moved by r²SCAN's step from its k-point to the true top, and the gap of 0.8 eV is HSE06's by our DFT code.", "As the Fermi level rises through the gap, the defect's charge goes from 0 to −2. (0/−2) lies 0.51 eV above the valence-band top and 0.33 eV below the conduction-band bottom. It takes more than one electron at once (negative U), and there the charge −1 lies 0.33 eV higher. No positive state was found to be stable in the gap.", "Counting from the valence-band top, the study from r²SCAN's energies, in the same gap, has (0/−2) at 0.39 eV.", "At a charge of −2, it has 3 In at 2.59 to 2.63 Å, 1 Sc at 2.78 Å and 4 S at 2.98 to 3.12 Å. At a charge of 0, it has 1 S at 2.04 Å, and one In atom has moved 0.9 Å away from it.", "No run was made at a positive charge, since the search stops where PBEsol shows no level of the defect's own for more holes, so such a state isn't ruled out.", "The remaining notes are on the crystal's structure and ground state.", "Another structure of this formula, one built by analogy with a form of TlScS₂, in space group P6_3/mmc, lies 7 meV per atom below the crystal.", "At its size, the gap in r²SCAN is typically 20 to 40% too narrow, by our tests, and can be under half the real one."], "on_the_method": {"known_error": "This sort of defect wasn't checked systematically, but donors' levels deeper than 0.1 eV were 0.3 eV from measured ones on average, and anion vacancies' 0.5 eV."}}, "run_times": {"this_property": ["Our DFT code, r²SCAN single point, 2 runs (4 atoms): 4 s (100 k-points) and 4 s (400 k-points) on 4 vCPUs (Intel Xeon).", "Our DFT code, HSE06 single point with band energies (4 atoms, 196 k-points, bands at 2 k-points): 23 s on 16 vCPUs (Intel Xeon).", "Our DFT code, r²SCAN single point with band energies (4 atoms, 256 k-points, bands at 4 k-points): 4 s on 4 vCPUs (Intel Xeon).", "Our DFT code, r²SCAN DFPT Γ-point phonons, permittivity and Born charges with their ground state (4 atoms, 196 k-points, further k-points of its own for the field's response): 45 s on 4 vCPUs (Intel Xeon).", "Our DFT code, r²SCAN DFPT Γ-point phonons with their ground state (4 atoms, 722 k-points): 26 s on 16 vCPUs (Intel Xeon).", "pydefect, finite-size charge corrections, 8 runs: 2 to 3 s each on 4 vCPUs, summing to 17 s.", "Its runs, timed or not, include those on the perfect crystal, and the semilocal search for the defect's structures."]}}